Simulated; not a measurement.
{"formula": "Tl3In3SnI8", "space_group": "R-3m", "property": "Mössbauer parameters", "of": {"nucleus": "119Sn"}, "method": {"name": "r²SCAN+rVV10", "program": "dft", "known_error": "In our tests its isomer shifts missed 27 measured ones by 0.12 mm/s on average, and its splittings were typically a quarter off, and too large for tin(II)."}, "notes": ["The parameters are for atoms at rest. Velocities are for the γ ray of 23.87 keV. The splitting has the sign of eQVzz, for the excited level's tabulated quadrupole moment Q of −132 mb (Stone, IAEA, INDC(NDS)-0833, 2021).", "The isomer shift is against CaSnO₃ or SnO₂, from the density at the nucleus by a straight line that is fitted to the measured shifts of 27 sites. How well it ranks similar crystals hasn't been tested.", "Spin–orbit coupling is left out, which can move the gradients at and beside Tl, In, Sn and I. In our tests it moved some heavy elements' by next to nothing, and Bi's in Bi₂Se₃ by over half.", "The remaining notes are on the crystal's structure and ground state.", "Without spin–orbit coupling, the gap in r²SCAN+rVV10 of a halide of Tl or Pb is typically about 10% too narrow.", "With spin–orbit coupling a gap in r²SCAN+rVV10 is usually too narrow, so it needn't be nearer the real one than the gap without."], "structure": {"cell": {"a": 9.716, "c": 23.943}, "sites": [["Tl", "9d", 0.5, 0, 0.5], ["In", "9e", 0.5, 0, 0], ["Sn", "3a", 0, 0, 0], ["I", "6c", 0, 0, 0.2511], ["I", "18h", 0.1565, 0.8435, 0.0773]], "relaxed_in": "r²SCAN+rVV10", "starting_structure": "a calculated one from the Alexandria database"}, "values": {"sites": {"Sn": {"isomer_shift_mm_per_s": 4.07, "quadrupole_splitting_mm_per_s": 0.0, "Vzz_1e21_V_per_m2": 0.055, "asymmetry": 0, "Vzz_axis": "along c"}}}, "ground_state": {"method": "r²SCAN+rVV10", "program": "dft", "energy_above_hull_meV_per_atom": 54, "magnetic_order": "none"}, "notes_on_the_results": {"notes": ["By Löwdin's projections, Sn's valence shell holds 1.98 s and 1.61 p electrons, of which the p orbital along the axis of Vzz holds 0.54 electrons, and the two across it 0.54 each on average. These counts move charge from anions to cations, so they compare only between sites with like neighbours, and to about 0.03 electron. In our tests an imbalance of under 0.2 electron followed the gradient poorly. In a few test crystals an s electron was worth about +3.6 mm/s of shift, and a p electron −0.4."]}, "run_times": {"this_property": ["r²SCAN+rVV10 single point with electric field gradients (15 atoms, 4×4×4 k-mesh): 32 s on 4 vCPUs (Intel Xeon).", "r²SCAN+rVV10 single point (15 atoms, 4×4×4 k-mesh): 40 s on 4 vCPUs (Intel Xeon).", "Together these used 4.8 vCPU-minutes."]}}